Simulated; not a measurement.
{"formula": "Ni2Rh3Pt3", "space_group": "Pmmm", "property": "magnetic ground state among collinear orders", "method": {"name": "r²SCAN", "program": "dft", "known_error": "On metals of V to Ni other than oxides and halides in our tests, it told rightly whether a magnet has a net moment or is an antiferromagnet in 82 of 96, made strong magnets' net moments 14% too large on average, and gave moments to 13 of 22 that have no magnetic order. Its competing phases and elements may have used any of our builds. Put on one zero, their energies agreed within 0.13 meV per atom in nine of ten, but about one magnetic run in fifty ended in another state."}, "notes": ["The moments are spins alone, and a site's is that within a sphere whose radius is about 0.4 of its atom's shortest bond.", "A label such as Rh1 counts that element's sites, in the structure's order.", "The values with spin–orbit coupling rest on a further run, with no atom moved and the spins started along c. All the others leave it out.", "Moments that are too large can reverse the polarisation's sign, as they do in iron.", "In our tests r²SCAN made most magnetic metals' net moments too large, a few by over half. A weak moment can be several times too large, and even a large one may not be real."], "caution": "Some of these results are doubtful; see the notes after them.", "values": {"magnetic_order": "ferromagnetic", "kind_of_order_is_decided_in_this_method": true, "net_moment_μB_per_formula_unit": 4.1, "magnetisation_T": 0.44, "site_moments_μB": {"Ni": 1.02, "Rh1": 0.64, "Rh2": 0.61, "Rh3": 0.42, "Pt1": 0.15, "Pt2": 0.23}, "spin_polarisation_at_fermi_level_percent": -34, "with_spin_orbit": {"sizes_of_spin_moments_μB": {"Ni": 1.0, "Rh": {"from": 0.4, "to": 0.62}, "Pt": 0.2}, "net_spin_moment_μB_per_formula_unit": 3.97}, "without_it_on_the_same_k_points": {"sizes_of_spin_moments_μB": {"Ni": 1.03, "Rh": {"from": 0.42, "to": 0.63}, "Pt": 0.2}, "net_spin_moment_μB_per_formula_unit": 4.09}, "list_of_orders": [{"order": "parallel spins", "energy_meV_per_magnetic_atom": 0}, {"order": "spins opposed in all of the Ni–Ni pairs at 3.75 Å, all at 3.79 Å and all at 3.88 Å (no moment on Rh)", "energy_meV_per_magnetic_atom": 34}, {"order": "spins opposed in all of the Ni–Ni pairs at 3.75 Å, all at 3.79 Å and none at 3.88 Å (no moment on Rh)", "energy_meV_per_magnetic_atom": 51}]}, "structure": {"cell": {"a": 3.784, "b": 3.796, "c": 7.626}, "sites": [["Ni", "2q", 0, 0, 0.2457], ["Rh", "1b", 0.5, 0, 0], ["Rh", "1e", 0, 0.5, 0], ["Rh", "1g", 0, 0.5, 0.5], ["Pt", "1d", 0.5, 0, 0.5], ["Pt", "2t", 0.5, 0.5, 0.2475]], "relaxed_in": "r²SCAN", "starting_structure": "a calculated one from the Alexandria database"}, "ground_state": {"method": "r²SCAN", "program": "dft", "energy_above_hull_meV_per_atom": 26}, "notes_on_the_results": {"notes": ["By their coarse meshes of k-points, the list's energies can be several meV off.", "The polarisation is averaged over about 0.1 eV, and is negative since it favours the minority spin.", "This is the lowest state found from 25 collinear starts. The list's distances and energies, per magnetic atom, are from rougher runs with fewer k-points, on the structure relaxed from parallel spins. With the two compared states relaxed and with the full k-points, the best other state lies 39 meV per magnetic atom higher. The list leaves out further states, from +55 up. The atoms that count as magnetic here are all of the Ni and 2/3 of the Rh."]}}